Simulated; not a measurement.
{"formula": "Ba4Nb2TeO12", "space_group": "R3m", "property": "Pockels effect", "method": {"name": "r²SCAN perturbation theory for χ⁽²⁾, the Raman tensors, the Born charges and the vibrations at Γ, in a clamped cell at 0 K and at low optical frequency", "program": "The DFT code, with our own scripts for combining those by Veithen, Gonze and Ghosez's formula", "known_error": "In our tests on ten bulk crystals with gaps over 1.5 eV in r²SCAN, a main entry was typically 16% from the measured one and 0.6 to 1.3 times it, but three or four times off against films of AlN and GaN, and other entries were rougher."}, "notes": ["r is in Voigt's notation, with x along a and z along c. Symmetry gives the entries that aren't listed, and all change sign in the inverted crystal.", "Each largest value is over all polarisations of the light and directions of the field. The field's sense, which isn't given, is the one that makes r positive, and its parts' signs follow that.", "A field E changes the refractive index n by −n³rE/2.", "The values leave out spin–orbit coupling.", "The remaining notes are on the crystal's structure and ground state.", "In a wide-gap oxide of Ti, V, Nb, Ta, Mo or W, the gap in r²SCAN is typically 0 to 15% below the measured edge of absorption, by our tests."], "structure": {"cell": {"a": 5.793, "c": 28.393}, "sites": [["Ba", "3a", 0, 0, 0], ["Ba", "3a", 0, 0, 0.1478], ["Ba", "3a", 0, 0, 0.4228], ["Ba", "3a", 0, 0, 0.576], ["Nb", "3a", 0, 0, 0.2854], ["Nb", "3a", 0, 0, 0.8642], ["Te", "3a", 0, 0, 0.7063], ["O", "9b", 0.161, 0.839, 0.7402], ["O", "9b", 0.1695, 0.8305, 0.5023], ["O", "9b", 0.1711, 0.8289, 0.9172], ["O", "9b", 0.1721, 0.8279, 0.3299]], "relaxed_in": "r²SCAN", "starting_structure": "a guess, made by putting other elements into another crystal's structure, and relaxing or resizing it with learned potentials"}, "values": {"largest_r_pm_per_V": 11.4, "largest_n3r_pm_per_V": 101, "largest_n3r_over_the_permittivity_along_the_field_pm_per_V": 3.89, "of_the_largest_r": {"light_polarised": "at θ = 48° from z and φ = −30° from x", "field": "at θ = 65° from z and φ = −30° from x", "electrons_part_pm_per_V": 0.38, "ions_part_pm_per_V": 11.0, "clamped_permittivity_along_the_field": 31.8, "vibrations_that_give_most": [{"frequency_cm-1": 213, "part_pm_per_V": 4.0, "kinetic_energy": "55% on O and 35% on Nb"}]}, "of_the_largest_n3r_over_the_permittivity": {"light_polarised": "at θ = 47° from z and φ = −30° from x", "field": "at θ = 28° from z and φ = −30° from x", "refractive_index": 2.063, "r_pm_per_V": 9.1, "electrons_part_pm_per_V": 0.59, "ions_part_pm_per_V": 8.52, "clamped_permittivity_along_the_field": 20.6, "vibrations_that_give_most": [{"frequency_cm-1": 108, "part_pm_per_V": 2.32, "kinetic_energy": "82% on Ba and 13% on O"}, {"frequency_cm-1": 213, "part_pm_per_V": 2.05, "kinetic_energy": "55% on O and 35% on Nb"}]}, "r_pm_per_V": {"r51": -8.52, "r33": -6.39, "r13": -3.63, "r22": -3.26}, "electrons_parts_pm_per_V": {"r51": -0.35, "r33": -0.88, "r13": -0.32, "r22": 0.35}, "ions_parts_pm_per_V": {"r51": -8.17, "r33": -5.51, "r13": -3.31, "r22": -3.62}, "refractive_indices_for_light_polarised": {"across c": 2.121, "along c": 2.002}}, "ground_state": {"method": "r²SCAN", "program": "dft", "energy_above_hull_meV_per_atom": 1, "magnetic_order": "none"}, "notes_on_the_results": {"notes": ["The electrons' response keeps r²SCAN's own gap, which is about 3.4 eV on its k-mesh, though a mesh can miss the band edges. The cell is clamped, as above its acoustic resonances, so the part that a piezoelectric strain adds is left out.", "The product n³r is largest for about the same light and field as r."]}, "run_times": {"this_property": ["r²SCAN DFPT Raman tensors and χ⁽²⁾ with their ground state (19 atoms, 3×3×3 k-mesh, 4×4×4 k-mesh for the density and further k-points of its own for the field's response): 1.9 min on 16 vCPUs (Intel Xeon).", "r²SCAN DFPT Γ-point phonons, permittivity and Born charges with their ground state (19 atoms, 32 k-points, further k-points of its own for the field's response): 43 s on 16 vCPUs (AMD EPYC).", "Together these used 43 vCPU-minutes."]}}